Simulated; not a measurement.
{"material": "amorphous Si₇₆C₂₄ at 2.161 g/cm³", "family": "covalent amorphous films", "design": {"base": "Si", "second": "C", "second_percent": 24, "third": null, "third_percent": 0, "fourth": null, "fourth_percent": 0, "packing": 89}, "nominal_atomic_percent": {"C": 24.0, "Si": 76.0}, "method": "One cell of this glass, which learned potentials quenched from the melt and DFT then relaxed. One cell's values scatter about the glass's. Springs hindered gas molecules from forming while it was hot, and where there is Si they also hinder any O from bonding to C or H. The density is an input. So fast a quench leaves far more dangling bonds than a real film has, and the composition may really crystallise or unmix. VASP then calculated the cells in r²SCAN+rVV10 at one k-point, without spin. A cell counts as relaxed if no force is over 0.15 eV/Å. A learned potential proposes how the ions follow a strain or a field, and directions in which it slides are pinned. That can leave one cell's modulus a fifth too high. The moduli are Voigt's averages, an upper bound. Neighbours are counted within 0.4 Å of the sum of their covalent radii but not across four-membered rings, and their means are over the atoms other than hydrogen. The mean bond length averages each kind of bond's median, and leaves out bonds to hydrogen. The formation energy is from the elements' crystals and molecules, whose runs had their own cutoff and k-meshes, with no correction. The electrons' responses are plain r²SCAN's. The spectrum is of independent electrons on a finer mesh, with the empty bands raised by HSE06's shift. The index is at 633 nm, from ε∞ in a finite field, with that spectrum's dispersion. A defect's absorption can pull a cell's index below √ε∞.", "check_against_measurements": {"summary": "Against measurements on deposited films, at their measured densities, this method's mean error, and its root-mean-square error in a change, were: Young's modulus 15% high and 31% (9 cases, and 4 with no value); index 31% high and 76% (10 cases, and 7 with no value); dielectric constant κ 4% low and 23% (13 cases, and 1 with no value). Over amorphous materials of all sorts, they were 1% high and 2% for 50 bond lengths, and 1% high and 13% for 53 coordination numbers. The index did no better than predicting no change. No formation energy or thermal conductivity was compared.", "properties": {"Young's modulus": {"bar": "missed, with an error in a change of 31%, against a bar of 22% and 143% for predicting no change", "least_change_taken_as_resolved": "37%"}, "dielectric constant κ": {"bar": "missed, with an error in a change of 23%, against a bar of 15% and 40% for predicting no change", "least_change_taken_as_resolved": "27%"}, "mean bond length": {"bar": "missed, with an error in a change of 2.7% among films, against a bar of 2% and 22% for predicting no change", "least_change_taken_as_resolved": "4%"}, "mean coordination number": {"bar": "missed, with an error in a change of 13% (15% among films), against a bar of 10% and 69% for predicting no change", "least_change_taken_as_resolved": "17%"}}, "failed": {"refractive index": "an error in a change of 76%, against a bar of 3.5% and 18% for predicting no change"}}, "atoms_in_the_cell": {"C": 24, "Si": 76}, "density_g_per_cm3": 2.161, "youngs_modulus_gpa": 117.93, "mean_coordination": 3.9, "mean_bond_length_angstrom": 2.196, "formation_energy_ev_per_atom": 0.357, "pressure_gpa": -7.809, "bulk_modulus_gpa": 54.501, "shear_modulus_gpa": 51.752, "failures": [], "structure_from_the_learned_potential": {"cubic_cell_side_angstrom": 12.302, "positions_angstrom": {"C": [[9.023, 9.763, 2.473], [7.063, 9.939, 12.298], [0.001, 4.309, 0.378], [5.133, 4.475, 11.993], [7.414, 7.63, 10.155], [9.964, 9.161, 11.512], [6.281, 8.613, 2.988], [9.959, 8.329, 8.437], [9.735, 4.828, 1.74], [8.196, 9.081, 5.653], [6.927, 4.434, 9.2], [5.053, 7.666, 0.317], [5.664, 2.322, 10.319], [7.881, 3.91, 12.15], [10.007, 1.96, 0.952], [11.129, 7.341, 1.691], [8.13, 7.225, 0.811], [11.301, 5.256, 4.286], [11.785, 2.914, 3.111], [5.157, 6.362, 7.824], [6.112, 5.373, 2.197], [10.104, 6.039, 11.19], [8.632, 6.88, 3.748], [2.728, 5.969, 1.17]], "Si": [[8.437, 8.951, 7.416], [1.388, 9.108, 0.082], [7.54, 6.021, 5.113], [7.125, 10.06, 1.977], [6.838, 7.995, 11.98], [11.693, 9.173, 8.551], [2.625, 7.201, 2.679], [3.646, 1.018, 3.166], [9.26, 8.692, 4.166], [5.701, 12.043, 2.815], [1.464, 6.264, 6.516], [7.253, 6.972, 2.449], [11.72, 9.88, 10.907], [6.59, 3.871, 10.89], [10.191, 6.046, 2.951], [8.655, 3.834, 8.56], [11.52, 12.286, 11.013], [1.601, 4.455, 1.455], [8.678, 1.276, 2.144], [9.289, 0.522, 10.271], [9.219, 2.604, 11.688], [4.134, 3.395, 10.875], [1.659, 6.806, 12.044], [3.921, 9.324, 0.009], [11.76, 6.646, 5.449], [3.815, 5.132, 8.486], [11.747, 8.82, 4.521], [5.642, 10.623, 11.182], [6.806, 6.281, 8.749], [5.309, 1.989, 6.607], [1.531, 0.184, 4.177], [4.626, 8.483, 2.056], [9.411, 7.682, 10.298], [5.517, 3.26, 8.655], [0.278, 3.873, 10.805], [6.408, 1.402, 1.296], [1.826, 5.666, 9.991], [8.867, 5.503, 0.306], [2.621, 4.152, 4.914], [0.534, 7.035, 8.513], [12.295, 10.408, 6.367], [0.403, 8.334, 2.302], [4.619, 5.892, 0.782], [2.067, 4.014, 7.168], [9.879, 11.513, 2.729], [10.306, 4.33, 10.295], [10.922, 3.497, 1.523], [2.408, 2.176, 1.452], [5.33, 7.013, 6.077], [2.872, 1.511, 11.534], [10.616, 6.781, 7.523], [8.582, 5.708, 7.173], [6.403, 3.858, 1.061], [8.287, 2.656, 4.083], [9.059, 1.537, 7.839], [11.131, 0.434, 1.035], [0.849, 1.595, 10.163], [4.318, 12.16, 6.8], [6.413, 4.314, 3.816], [1.881, 12.164, 6.473], [5.978, 11.557, 5.184], [7.453, 1.163, 5.964], [7.136, 9.415, 9.427], [8.534, 10.436, 11.093], [3.25, 6.445, 4.932], [6.414, 9.106, 4.979], [11.069, 1.767, 6.401], [0.43, 1.415, 2.533], [4.562, 2.873, 4.505], [10.627, 3.384, 4.549], [11.636, 6.152, 0.171], [11.352, 12.079, 4.893], [5.272, 0.819, 11.407], [9.661, 8.463, 1.042], [0.588, 4.361, 3.585], [0.923, 1.814, 7.675]]}}, "structure_relaxed_by_dft": {"cubic_cell_side_angstrom": 12.302, "positions_angstrom": {"C": [[9.046, 9.753, 2.481], [7.095, 9.933, 0.01], [12.294, 4.277, 0.391], [5.123, 4.494, 12.004], [7.425, 7.63, 10.153], [9.997, 9.161, 11.537], [6.31, 8.601, 2.999], [9.975, 8.328, 8.465], [9.73, 4.814, 1.762], [8.197, 9.086, 5.679], [6.917, 4.438, 9.204], [5.056, 7.687, 0.325], [5.656, 2.329, 10.333], [7.899, 3.932, 12.133], [9.948, 1.932, 0.992], [11.156, 7.309, 1.713], [8.153, 7.23, 0.811], [11.318, 5.228, 4.309], [11.797, 2.865, 3.141], [5.174, 6.339, 7.806], [6.135, 5.391, 2.201], [10.122, 6.03, 11.193], [8.663, 6.883, 3.763], [2.713, 5.983, 1.189]], "Si": [[8.484, 9.025, 7.443], [1.405, 9.119, 0.093], [7.547, 6.061, 5.134], [7.191, 9.997, 1.959], [6.852, 7.994, 11.979], [11.721, 9.161, 8.598], [2.625, 7.216, 2.705], [4.31, 1.419, 2.716], [9.265, 8.694, 4.179], [5.723, 11.831, 2.84], [1.486, 6.251, 6.521], [7.291, 6.974, 2.45], [11.747, 9.888, 10.928], [6.594, 3.881, 10.892], [10.215, 6.036, 2.966], [8.648, 3.835, 8.562], [11.513, 12.283, 11.033], [1.594, 4.462, 1.467], [8.61, 1.29, 2.213], [9.262, 0.531, 10.305], [9.235, 2.614, 11.691], [4.124, 3.423, 10.888], [1.638, 6.81, 12.036], [3.931, 9.336, 0.043], [11.769, 6.63, 5.481], [3.815, 5.124, 8.479], [11.717, 8.801, 4.543], [5.664, 10.624, 11.223], [6.812, 6.284, 8.748], [5.33, 2.064, 6.606], [1.025, 11.885, 4.025], [4.638, 8.487, 2.09], [9.422, 7.68, 10.312], [5.518, 3.258, 8.677], [0.27, 3.828, 10.823], [6.301, 1.527, 1.306], [1.846, 5.624, 10.018], [8.893, 5.514, 0.313], [2.626, 4.12, 4.876], [0.529, 6.978, 8.525], [12.202, 10.392, 6.4], [0.411, 8.331, 2.332], [4.605, 5.924, 0.793], [2.093, 3.996, 7.125], [9.83, 11.527, 2.729], [10.316, 4.314, 10.287], [10.912, 3.47, 1.552], [2.396, 2.181, 1.454], [5.339, 6.988, 6.053], [2.832, 1.549, 11.504], [10.619, 6.768, 7.547], [8.578, 5.712, 7.187], [6.442, 3.935, 1.037], [8.284, 2.699, 4.114], [9.039, 1.544, 7.888], [11.144, 0.444, 1.05], [0.818, 1.573, 10.15], [4.102, 0.095, 6.297], [6.484, 4.376, 3.849], [1.72, 12.183, 6.32], [6.054, 11.567, 5.187], [7.464, 1.207, 5.972], [7.167, 9.438, 9.439], [8.564, 10.43, 11.122], [3.251, 6.418, 4.917], [6.387, 9.072, 5.016], [11.009, 1.793, 6.441], [0.458, 1.339, 2.579], [4.647, 2.98, 4.491], [10.63, 3.365, 4.574], [11.646, 6.123, 0.189], [11.143, 12.068, 4.99], [5.23, 0.833, 11.413], [9.692, 8.449, 1.051], [0.587, 4.33, 3.579], [0.884, 1.825, 7.648]]}}, "run_times": ["melt and quenches on learned NEPs in LAMMPS, and an anneal on PET-MAD-S 1.6, 6 runs (100 atoms): 2,053 to 4,016 s each on 4 vCPUs (AMD EPYC, Intel Xeon).", "r²SCAN+rVV10 relaxation in VASP, 6 runs (100 atoms): 324 to 1,252 s each on 16 vCPUs (AMD EPYC, Intel Xeon).", "r²SCAN response to a field in VASP, 2 runs (100 atoms): 2,156 to 3,114 s each on 16 vCPUs (AMD EPYC).", "a step, with no result: 9,570 s on 16 vCPUs (AMD EPYC).", "r²SCAN+rVV10 force constants in VASP, 2 runs (100 atoms): 546 to 787 s each on 16 vCPUs (AMD EPYC).", "r²SCAN+rVV10 elastic constants in VASP, 6 runs (100 atoms): 694 to 1,505 s each on 16 vCPUs (AMD EPYC, Intel Xeon).", "HSE06 levels in VASP, 4 runs (100 atoms): 107 to 153 s each on 16 vCPUs (AMD EPYC).", "r²SCAN optical spectrum in VASP, 4 runs (100 atoms): 352 to 585 s each on 16 vCPUs (AMD EPYC, Intel Xeon).", "r²SCAN response to a field in VASP, with no result, 2 runs: 49 to 107 s each on 16 vCPUs (AMD EPYC, Intel Xeon)."]}